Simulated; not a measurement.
{"formula": "Sn2P5O15", "space_group": "Pc", "property": "band gap and magnetic moments under pressure", "method": {"name": "r²SCAN, from cells of slightly less and more volume with the shape and atoms relaxed, at 0 K", "program": "dft", "known_error": "In our tests of r²SCAN on nine mostly stiff crystals without moments, the gap's dE/d ln V was on average 1.0 eV from the measured one and its dE/dP 7 meV per GPa, though a soft crystal's error per GPa can be many times that, and those tests say nothing of a magnet's slopes."}, "notes": ["The slopes leave out spin–orbit coupling, which can change them.", "The remaining notes are on the crystal's structure and ground state.", "r²SCAN can choose the wrong magnetic order, or give one to a crystal that really has none."], "caution": "The crystal's structure or ground state is in some doubt; see the notes after the results.", "structure": {"cell": {"a": 5.369, "b": 9.286, "c": 13.532, "beta": 113.55}, "sites": [["Sn", "2a", 0, 0.2095, 0], ["Sn", "2a", 0.067, 0.2133, 0.3436], ["P", "2a", 0.0349, 0.4883, 0.174], ["P", "2a", 0.3449, 0.2993, 0.8379], ["P", "2a", 0.5424, 0.032, 0.7795], ["P", "2a", 0.6292, 0.0226, 0.5793], ["P", "2a", 0.7337, 0.3066, 0.5019], ["O", "2a", 0.1215, 0.4041, 0.0988], ["O", "2a", 0.1187, 0.3034, 0.8758], ["O", "2a", 0.2907, 0.4131, 0.7437], ["O", "2a", 0.3218, 0.1521, 0.7737], ["O", "2a", 0.3408, 0.0117, 0.5013], ["O", "2a", 0.4135, 0.1106, 0.2507], ["O", "2a", 0.4395, 0.3291, 0.4343], ["O", "2a", 0.6501, 0.0878, 0.6919], ["O", "2a", 0.6289, 0.3228, 0.9198], ["O", "2a", 0.7898, 0.1467, 0.5486], ["O", "2a", 0.7773, 0.048, 0.8871], ["O", "2a", 0.8025, 0.1109, 0.0991], ["O", "2a", 0.8039, 0.3989, 0.6094], ["O", "2a", 0.9371, 0.3354, 0.4555], ["O", "2a", 0.9355, 0.4106, 0.2471]], "relaxed_in": "r²SCAN", "starting_structure": "a calculated one from the Materials Project"}, "values": {"gap_slope_with_pressure_meV_per_GPa": null, "gap_slope_with_log_volume_eV": null, "least_direct_gap_slope_with_log_volume_eV": null, "log_moment_slope_with_log_volume": null, "hydrostatic_bulk_modulus_GPa": null}, "ground_state": {"method": "r²SCAN", "program": "dft", "energy_above_hull_meV_per_atom": 67, "band_gap_eV": 1.11, "band_gap_with_spin_orbit_eV": 1.11, "magnetic_order": "antiferromagnetic"}, "notes_on_the_results": {"notes": ["Under pressure the structure rearranges, with atoms moving by up to 0.12 Å, so the numbers that follow may be far off, and don't count as results. With 2% less and more volume (steps of 0.02 in ln V), and the shape and atoms relaxed, in the same magnetic order, the pressure changes by +0.76 and −0.77 GPa, which is a bulk modulus of 38.3 GPa. Each 1% of volume changes a by 0.52%, b by 0.21% and c by 0.16%, and the angles too. The r²SCAN gap changes by +2 meV when squeezed and by −2 meV when stretched, so dE/d ln V is −0.12 eV and dE/dP is 3.0 meV per GPa. The gap stays direct, so the least direct gap has nearly the same slope. The moments are too weak for a slope, at 0.048 μB per atom. From the squeezed cell to the stretched one, the integral of the spin density's size is 0.048, 0.048 and 0.049 μB per atom.", "The remaining notes are on the crystal's structure and ground state.", "Where a spin is spread over several atoms, as here, the gap in r²SCAN was typically about half of HSE06's in our tests.", "By the formula's charges, its Sn has a partly filled s shell, so in the real crystal those ions may split into two valences, and have no moments. In our tests the lowest forms of BaBiO₃, SrBiO₃ and BiO₂ had two Bi sites and no moments."]}, "run_times": {"this_property": ["r²SCAN relaxation in a fixed cell, 9 runs (44 atoms, 60 k-points, spin-polarised): from 4.6 min (7 steps) to 9.7 min (9 steps) on 16 vCPUs (Intel Xeon), summing to 63 min.", "r²SCAN single point with band energies, 3 runs (44 atoms, 60 k-points, bands at 43 k-points, spin-polarised): 74 s to 2.1 min each on 16 vCPUs, summing to 5.0 min.", "Together these used 18 vCPU-hours."]}}